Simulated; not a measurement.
{"formula": "C11H15N3O6S", "space_group": "P2_1", "property": "orbital make-up of the electronic states", "method": {"name": "r²SCAN+rVV10, with Löwdin's projections of the states", "program": "our DFT code", "known_error": "In our tests on 61 crystals, our DFT code and VASP agreed within 0.05 eV on a centre and 1 point on a share nine times in ten, but another choice of orbitals often changes a share by 10 to 60% of itself, and typically moves a centre by 0.1 eV, or by 0.3 for an early metal's d and 0.7 for a metal's p."}, "notes": ["Our DFT code projects the states on free atoms' orbitals, made orthogonal by Löwdin's method, and our own script averages over energy, so counts and shares are approximate.", "A shell's centre is the mean energy of the middle 80% of its filled states, over all its element's atoms, and its marks are the means around their 10% and 90% points. Its count includes its share of the bonds, so a formally empty shell has one too.", "Energies are from the valence-band top, and states are counted down to −12 eV. A shell may have gaps between its marks, so its centre is a mean and needn't be a level. Weight in a distant band can pull a mark far out, and the centre too.", "The shares of the highest filled and the lowest empty state are means over any states that are degenerate with them. Those within 0.3 eV can differ, since a flatter band nearby can outweigh that state.", "The rest of the states lies in shells that aren't named, such as most elements' outer s, or in no orbital, as between the atoms.", "The remaining notes are on the crystal's structure and ground state.", "In a crystal of molecules, the gap in r²SCAN+rVV10 was typically 35 to 45% narrower than by G₀W₀ in our tests."], "caution": "Some of these results are doubtful; see the notes after them.", "values": {"filled_shells": {"C 2p": {"electrons_per_atom": 2.6, "centre_eV": -5.69, "lower_mark_eV": -9.7, "upper_mark_eV": -2.0}, "H 1s": {"electrons_per_atom": 0.6, "centre_eV": -5.91, "lower_mark_eV": -10.1, "upper_mark_eV": -2.1}, "O 2p": {"electrons_per_atom": 4.7, "centre_eV": -3.51, "lower_mark_eV": -7.5, "upper_mark_eV": -0.9}, "N 2p": {"electrons_per_atom": 3.7, "centre_eV": -5.35, "lower_mark_eV": -11.0, "upper_mark_eV": -0.4}, "S 3p": {"electrons_per_atom": 1.7, "centre_eV": -7.31, "lower_mark_eV": -11.3, "upper_mark_eV": -4.8}}, "shares_within_0.3_eV_of_the_valence_band_top_percent": {"C 2p": 47, "O 2p": 28, "N 2p": 22, "H 1s": 2, "the rest": 2}, "shares_within_0.3_eV_of_the_conduction_band_bottom_percent": {"C 2p": 67, "N 2p": 14, "O 2p": 12, "H 1s": 1, "the rest": 6}, "shares_of_the_highest_filled_state_percent": {"C 2p": 52, "O 2p": 26, "N 2p": 20, "H 1s": 1, "the rest": 2}, "shares_of_the_lowest_empty_state_percent": {"C 2p": 68, "N 2p": 15, "O 2p": 11, "H 1s": 1, "the rest": 5}}, "structure": {"cell": {"a": 5.277, "b": 7.062, "c": 17.137, "beta": 92.26}, "sites": [["C", "2a", 0.0337, -0.0226, 0.2354], ["C", "2a", 0.0345, 0.2858, 0.732], ["C", "2a", 0.1744, 0.6873, 0.538], ["C", "2a", 0.1935, 0.0899, 0.0475], ["C", "2a", 0.224, 0.2488, 0.2912], ["C", "2a", 0.2977, 0, 0.2038], ["C", "2a", 0.2876, 0.2838, 0.0744], ["C", "2a", 0.3462, 0.2144, 0.2125], ["C", "2a", 0.3567, 0.539, 0.5507], ["C", "2a", 0.4165, 0.878, 0.6344], ["C", "2a", 0.4453, 0.0647, 0.3982], ["H", "2a", -0.0112, 0.0764, 0.0526], ["H", "2a", 0.0538, 0.1846, 0.7803], ["H", "2a", 0.1102, 0.5167, 0.8093], ["H", "2a", 0.1211, 0.9727, 0.5637], ["H", "2a", 0.1448, 0.391, 0.2952], ["H", "2a", 0.22, 0.2979, 0.7065], ["H", "2a", 0.2068, 0.3904, 0.0351], ["H", "2a", 0.2224, 0.4615, 0.1638], ["H", "2a", 0.2819, 0.6593, 0.311], ["H", "2a", 0.2462, 0.0581, 0.9878], ["H", "2a", 0.3253, 0.4054, 0.5212], ["H", "2a", 0.3016, 0.9576, 0.3862], ["H", "2a", 0.4381, 0.9208, 0.2396], ["H", "2a", 0.4498, 0.7468, 0.7845], ["H", "2a", 0.4955, 0.2904, 0.0701], ["O", "2a", -0.019, 0.6782, 0.4955], ["O", "2a", 0.0305, 0.1156, 0.2979], ["O", "2a", 0.1316, 0.7233, 0.329], ["O", "2a", 0.2072, 0.7342, 0.097], ["O", "2a", 0.3903, 0.4153, 0.9047], ["O", "2a", 0.4371, 1.0214, 0.6754], ["N", "2a", 0.205, 0.3207, 0.1529], ["N", "2a", 0.2286, 0.8547, 0.5786], ["N", "2a", 0.4158, 0.2287, 0.3562], ["S", "2a", 0.3394, 0.9129, 0.1072]], "relaxed_in": "r²SCAN+rVV10", "starting_structure": "a measured one from the Crystallography Open Database"}, "ground_state": {"method": "r²SCAN+rVV10", "program": "our DFT code", "energy_above_hull_meV_per_atom": 230, "magnetic_order": "none"}, "notes_on_the_results": {"notes": ["What a shell has below the lowest energy that is counted, as in the 2s bands of N, O and F, is left out, so its count can be short. That limit may run through a band here, so the marks and centres of H 1s, N 2p and S 3p may depend on it.", "The remaining notes are on the crystal's structure and ground state.", "The crystal's relaxation moved far from the starting structure."]}, "run_times": {"this_property": ["Our DFT code, r²SCAN+rVV10 single point with density of states (72 atoms, 60 k-points, 352-point k-mesh for the density of states): 6.5 min on 16 vCPUs (Intel Xeon)."]}}